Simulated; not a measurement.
{"film": "amorphous In–Ga–Zn oxide (In:Ga:Zn = 5:1:6)", "defect": "one H in an oxygen vacancy", "series": "Single H atoms in oxygen vacancies in amorphous In–Ga–Zn oxide (In:Ga:Zn = 5:1:6), from site to site", "method": "Plane-wave PAW DFT in our DFT code, at the one k-point (¼, ¼, ¼) and at the film's own fixed lattice. r²SCAN found the structures, with the middle of a smooth cutoff at 330 eV in the searches and then at 540 eV. HSE06, DD-PBE0 and HISS are single points at those structures, at 510 eV. DD-PBE0 has 1/ε∞ = 0.256 of exact exchange, by the film's calculated ε∞, and HISS is a double range-separated hybrid. An even number of electrons was relaxed without spin, and then tested for a lower magnetic state in r²SCAN, but in the hybrids only at saddles with a narrow gap. \"HSE06, relaxed\" is no single point, but has each structure converged again in HSE06. At each charge DFT relaxed starting structures about the site, and for a full shell that stayed there a learned potential proposed more. The lowest form at the site was taken, which needn't be the lowest in the cell. Where hops were searched, it then settled, step by step, into any lower minimum that it reaches with its electrons kept, either over less than 0.2 eV or, if that minimum is no hop away, by a way no higher than its lowest hop. Values are for the settled form unless they say otherwise. Only forms with the H on metal were searched, and a hydroxyl beside trapped electrons may lie lower. Further electrons count as the defect's if a metal within 4.2 Å of the H has a good share of them, so their trap may be a new bond beside it. Some starts at −1 moved metals or an O by 1 to 3 Å to make room for one, and how fast such a form arises is unknown. The learned potential followed up only the first round of those starts, and only where that gave a new or lower form. A formation energy has the Fermi level at the conduction edge, counts O from ½O₂ and H from ½H₂ at rest, and has Kumagai and Oba's correction for a charge's images. A level (q/q′) is the Fermi level at which those charges tie. Levels are counted from the same method's conduction edge in the perfect cell, with its atoms at rest, so a negative one is in the gap and a positive one in the band. That edge is at Γ, from a 2×2×2 mesh. Electrons that spread over more than a quarter of the atoms are the band's, and give no value. Atoms' shares and charges, lengths and harmonic wavenumbers are r²SCAN's. A free energy adds the ideal gas and three modes for each atom that comes or goes, and no other change in the film's vibrations or edges. To see whether the glass itself had relaxed, each full shell's form was undone, with any missing O put back in the best of up to 25 holes. A form one hop away wasn't, and may include such a gain. It's the end of one of the lowest few hops, and others may end lower. In, Ga and Zn count as bonded to O within 2.65, 2.35 and 2.5 Å, and to H within 2.45, 2.2 and 2.25. A bond to O is broken or made if it passes that by 0.15 Å on both sides. Coordinates are in Å from the O, the vacant site, the H or the middle of two H.", "film's_making": "The film is modelled by 7 cubic, periodic and stoichiometric cells of 162 atoms, with no surface and no hydrogen of their own. A learned potential cooled each from a melt, at 10 K/ps from 1,900 to 700 K, at no pressure. 1 more of this film's cells was dropped for beginning to crystallise. r²SCAN relaxed the cells to zero pressure, though a cube keeps a shear stress of about 1 GPa, and aged them: it put a vacancy (neutral, and +2) or a proton at each O, or a hydride beside each metal atom, relaxed, undid that and relaxed again, and kept any form that was over 0.04 eV lower with no O–O or metal–metal bond. A wider search can still find lower ones. A sputtered or ALD film isn't made so, and its structure may differ.", "known_errors": "At 34 sites r²SCAN's search was repeated with twice the effort and another seed. Of their 60 forms, 49 kept their energy within 0.05 eV. Seven came out lower, by up to 0.4 eV (about 30% of r²SCAN's gap), and four higher, by up to 0.75. Forms in five compositions were relaxed again in cells eight times as large, in r²SCAN at the lower cutoff and with no new search. Some bare vacancies then gave their electrons to the band, and fell by 0.4 to 1.5 eV (30% of r²SCAN's gap or more), so the small cell can hold forms that a film wouldn't. They were all three neutral ones whose filled level lay within 0.3 eV of the conduction edge, three of 13 from there to 0.7, and seven of nine at +1 within 0.6, but none of 13 deeper forms. With electrons kept at the defect, 39 levels moved by 0.05 eV (root mean square; 4% of that gap), and 81 formation energies by 0.06, but 20 others, in which more than five atoms move over 0.5 Å, by 0.18 (15%). At the same structures, 16 r²SCAN levels differed in VASP by 0.04 eV, and 40 formation energies by 0.07 (root mean squares; 3 and 5% of the gap). From each method's conduction edge, 29 levels lay on average 0.57 eV higher in r²SCAN than in the RPA with G₀W₀'s edge, and 0.40 higher in HSE06 (19 and 14% of G₀W₀'s gap). DD-PBE0's and HISS's differed from the RPA's by 2 and 5% of it (root mean squares), though their gaps are 17% wider. Those tests were made before starts that rearrange the film were added at −1. With about twice the starts, that form's energy then stayed within 0.05 eV at 11 of 16 sites, fell at two, by up to 0.7 eV (about half of r²SCAN's gap), and rose at three, by up to 0.5. In cells eight times as large, 20 forms with two electrons trapped beside one H were relaxed again too. Five of the nine whose filled level lay over r²SCAN's conduction edge or within 0.3 eV of it gave them to the band, but none of 11 deeper ones. With their electrons kept, their levels moved by 0.05 eV (root mean square; 3% of r²SCAN's gap). ", "lab_check": "We found no measured thermodynamic level or formation energy of this defect in an amorphous film, so those and their trends with composition are unchecked. In crystalline ZnO, r²SCAN makes H on an O site a shallow donor, as is observed. Five of hydrogen's harmonic wavenumbers in crystalline ZnO and In₂O₃ were 5.3% from measured ones in r²SCAN (root mean square, with the stretches' anharmonicity taken out), which just misses our bar of 5%. This defect's two were 8% low and 5% high. HSE06's gap of amorphous InGaZnO₄ is 21% under measured ones, and DD-PBE0's and HISS's are 8 to 9% over.", "cell": {"atoms": "In30 Ga6 Zn36 O90", "side_Å": 12.78, "film's_density_g/cm³": 6.14}, "site": "cell 5, site 76 (Zn4), an O that was chosen at random, apart from its cell's others", "that_O_in_the_perfect_film": {"its_metals_(and_how_many_O_each_has)": "Zn at 1.91 Å (4 O), Zn at 1.93 Å (4 O), Zn at 1.94 Å (4 O), Zn at 1.98 Å (4 O)", "Bader_charge_e": -1.28, "electron's_potential_energy_over_the_mean_at_O_eV": -0.13, "atoms_within_3.5_Å_xyz": "O 0.00 0.00 0.00; Zn -0.38 1.78 -0.59; Zn -1.56 -0.71 0.90; Zn 1.60 -0.12 1.10; Zn 0.34 -1.08 -1.63; O 2.23 -1.79 0.17; O -0.71 -1.90 2.15; O 2.04 1.98 0.99; O -2.78 -1.20 -0.59; O -1.02 -0.38 -2.94; O 1.00 2.32 -1.85; O -2.27 1.98 -1.33; O 1.88 -0.36 -2.68; O -2.99 0.56 1.32; O -0.83 3.13 0.79; O -0.10 -2.98 -1.64"}, "cell's_gap_eV": {"r²SCAN": 1.11, "HSE06": 2.16, "DD-PBE0": 2.91, "HISS": 3.03, "HSE06, relaxed": 2.22}, "calculated_static_permittivity_in_the_correction": 13.6, "charges": [{"charge": "+1", "starting_structures": "24", "hydrogen_is": "H on metal", "hydrogen": [{"nearest_O_Å": 2.725, "its_metals": "Zn at 1.74 Å (3 O), Zn at 1.75 Å (3 O), Zn at 1.91 Å (3 O)", "Bader_charge_e": -0.48}], "from_the_chosen_site_Å": 0.53, "film's_change": {"furthest_move": "O by 0.65 Å", "move_over_0.5_Å": "2 O", "bonds_broken": "1 In–O and 1 Zn–O", "bonds_made": "1 Ga–O and 1 Zn–O"}, "atoms_within_3.5_Å_xyz": "H 0.00 0.00 0.00; Zn -0.27 1.38 -1.02; Zn -1.37 -0.92 0.58; Zn 1.75 -0.32 0.71; Zn 0.74 -1.54 -2.11; O 1.90 -1.89 -0.49; O -0.49 -2.16 1.74; O 2.21 1.65 0.63; O -0.63 2.81 0.38; O -2.83 0.29 0.95; O -0.67 -0.44 -2.93; O -2.54 -1.54 -0.85; O 1.17 1.98 -2.18; O -2.11 1.72 -1.68; Zn -2.04 1.96 1.53; O 1.76 -0.57 2.75", "H's_wavenumbers_cm⁻¹": [1335, 1112, 585], "formation_energy_eV": {"r²SCAN": 2.75, "HSE06": 2.84, "DD-PBE0": 3.18, "HISS": 3.53, "HSE06, relaxed": 2.88}, "of_which_the_images'_correction_in_r²SCAN_eV": 0.09, "to_add_for_a_free_energy_eV": {"note": "Those two gases can't be in equilibrium together. In H₂, water sets a far lower potential for O, which wasn't calculated."}}, {"charge": "0", "starting_structures": "3, of which 2 gave electrons to the conduction band", "hydrogen_is": "H on metal", "hydrogen": [{"nearest_O_Å": 2.3, "its_metals": "Zn at 1.62 Å (3 O), Zn at 1.81 Å (4 O), Zn at 1.90 Å (4 O)", "Bader_charge_e": -0.45}], "trapped_electrons": {"of_the_highest_filled_level": "Zn with 3 O has 20% (and gains 0.33 e), Zn with 3 O has 14% (and gains 0.24 e), Zn with 4 O has 4% (and gains 0.05 e)", "closest_of_those_metals": "Zn–Zn at 2.86 Å, against 3.33 in the perfect film"}, "from_the_chosen_site_Å": 0.77, "film's_change": {"furthest_move": "O by 2.40 Å", "move_over_0.5_Å": "2 O", "bonds_broken": "1 In–O and 2 Zn–O", "bonds_made": "1 Ga–O and 2 Zn–O"}, "trapped_electrons'_Kohn–Sham_level_eV": {"r²SCAN": 0.08, "HSE06": -0.39, "DD-PBE0": -1.08, "HISS": -0.87, "HSE06, relaxed": -0.59}, "formation_energy_eV": {"r²SCAN": 5.68, "HSE06": 5.65, "DD-PBE0": 5.68, "HISS": 6.18, "HSE06, relaxed": 5.63}}, {"charge": "−1", "starting_structures": "67, of which 43 gave electrons to the conduction band, 6 went to another place or bonding and 1 trapped their charge elsewhere in the film", "hydrogen_is": "H on metal", "hydrogen": [{"nearest_O_Å": 2.723, "its_metals": "Zn at 1.71 Å (3 O), Zn at 1.73 Å (3 O), Zn at 2.08 Å (4 O)", "Bader_charge_e": -0.47}], "trapped_electrons": {"of_the_highest_filled_level": "In with 4 O has 20% (and gains 0.69 e), In with 5 O has 9% (and gains 0.21 e)", "closest_of_those_metals": "In–In at 2.96 Å, against 3.48 in the perfect film"}, "from_the_chosen_site_Å": 0.45, "film's_change": {"furthest_move": "O by 1.57 Å", "move_over_0.5_Å": "6 O", "bonds_broken": "4 In–O and 3 Zn–O", "bonds_made": "1 Ga–O and 4 Zn–O"}, "atoms_within_3.5_Å_xyz": "H 0.00 0.00 0.00; Zn -0.37 1.38 -0.95; Zn -1.33 -0.89 0.63; Zn 1.84 -0.34 0.91; Zn 0.65 -1.55 -1.97; O 1.78 -2.01 -0.42; O 1.44 1.40 2.06; O -0.58 -2.14 1.87; O -0.74 2.85 0.40; O -0.73 -0.45 -2.87; O -2.84 0.28 1.02; O -2.55 -1.54 -0.78; O 1.02 2.04 -2.12; O -2.18 1.73 -1.64; Zn -2.08 1.98 1.59; O 3.27 0.28 -0.37", "H's_wavenumbers_cm⁻¹": [1357, 1039, 618], "trapped_electrons'_Kohn–Sham_level_eV": {"r²SCAN": 0.29, "HSE06": -0.15, "DD-PBE0": -0.81, "HISS": -0.5, "HSE06, relaxed": -0.35}, "formation_energy_eV": {"r²SCAN": 4.27, "HSE06": 3.98, "DD-PBE0": 3.69, "HISS": 4.09, "HSE06, relaxed": 3.91}, "of_which_the_images'_correction_in_r²SCAN_eV": 0.11, "to_add_for_a_free_energy_eV": {"note": "Those two gases can't be in equilibrium together. In H₂, water sets a far lower potential for O, which wasn't calculated."}}], "level_(+1/−1)_from_the_conduction_edge_eV": {"r²SCAN": 0.76, "HSE06": 0.57, "DD-PBE0": 0.25, "HISS": 0.28, "HSE06, relaxed": 0.52}, "stable_charge_at_the_conduction_edge,_before_any_hop": {"r²SCAN": "+1", "HSE06": "+1", "DD-PBE0": "+1", "HISS": "+1", "HSE06, relaxed": "+1"}, "those_methods_agree_on_it": true, "formation_energy_of_this_site's_vacancy_with_no_H,_before_any_settling_elsewhere,_by_charge_eV": {"+2": {"r²SCAN": 3.21, "HSE06": 3.57, "DD-PBE0": 4.27, "HISS": 4.98, "HSE06, relaxed": 3.62}, "0": {"r²SCAN": 3.51, "HSE06": 3.39, "DD-PBE0": 3.42, "HISS": 3.93, "HSE06, relaxed": 3.38}}, "energy_of_filling_it_from_H₂,_for_each_H,_with_electrons_at_the_conduction_edge_eV": {"from charge 0 to +1": {"r²SCAN": -0.76, "HSE06": -0.55, "DD-PBE0": -0.23, "HISS": -0.4, "HSE06, relaxed": -0.5}, "from charge +2 to +1": {"r²SCAN": -0.46, "HSE06": -0.73, "DD-PBE0": -1.08, "HISS": -1.44, "HSE06, relaxed": -0.74}}, "notes": ["At charge 0, in r²SCAN, HSE06 and relaxed HSE06, the highest filled level lies over the conduction edge or within 0.6 eV of it, so in a larger cell the band may take its electrons.", "At charge 0, the form given is a separate and much higher structure, and not the lowest charge's form with one electron fewer, so no level is taken from it.", "At charge −1, in r²SCAN and HSE06, the highest filled level lies over the conduction edge or within 0.3 eV of it, so in a larger cell the band may take its electrons.", "At charge −1, a start in which the vacancy or its H went to another place or bonding lay 0.6 eV lower in the search."], "note_on_the_runs": "A run of rough relaxations has up to four, with the time of all and the steps of the longest.", "run_times": ["rough r²SCAN relaxations of a search, in our DFT code, 13 runs (162 atoms): 46 to 378 s each on 8 vCPUs (AMD EPYC).", "relaxations with a learned potential, and not DFT, 2 runs (162 atoms): 5 to 6 s each on one shared H100.", "rough r²SCAN relaxations of a search, in our DFT code, 24 runs (162 atoms): 201 to 2,014 s each on 4 vCPUs (AMD EPYC, Intel Xeon).", "r²SCAN relaxation and single point, in our DFT code, 5 runs (162 atoms): 161 to 544 s each on 8 vCPUs (AMD EPYC, Intel Xeon).", "single points in HSE06, DD-PBE0, HISS, with the search for lower states, in our DFT code, 2 runs (162 atoms): 36 to 48 s each on one H200.", "HSE06 relaxation and single point, in our DFT code, 2 runs (162 atoms): 19 to 26 s each on one H200.", "r²SCAN force constants by finite differences, in our DFT code, 3 runs (162 atoms): 141 to 690 s each on 8 vCPUs (AMD EPYC, Intel Xeon).", "single points in HSE06, DD-PBE0, HISS, with the search for lower states, in our DFT code, 2 runs (162 atoms): 42 to 132 s each on one H100.", "HSE06 relaxation and single point, in our DFT code, 2 runs (162 atoms): 24 to 60 s each on one H100.", "the molecule O₂ in each method, in our DFT code (2 atoms): 66 s on one H200.", "the molecule H₂ in each method, in our DFT code (2 atoms): 73 s on one H200.", "r²SCAN relaxation and single point, in our DFT code (162 atoms): 17 s on one H200.", "single points in r²SCAN, HSE06, DD-PBE0, HISS, with the search for lower states, in our DFT code (162 atoms): 128 s on one H200.", "single points in HSE06, with the search for lower states, in our DFT code (162 atoms): 34 s on one H200."]}